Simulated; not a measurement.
{"material": "amorphous SiTiO₄ on monolayer WS₂", "family": "amorphous insulators on monolayer channels", "design": {"channel": "WS2", "host": "Si", "guest": "Ti", "share": 0.5, "nitrogen": 0}, "what": "one periodic stack of amorphous SiTiO₄ and monolayer WS₂, with two interfaces", "formula": "Ti20W12H8O84S24Si20", "method": "A stack is periodic, with one perfect trigonal prismatic sheet of 12 formula units between the two faces of a film of the insulator. The film was melted and quenched alone by the learned potential PET-MAD, with every mass set to 25 u, and four hydrogens on each face, which extra anions balance (two H₂O in an oxide). Restraints kept it within 21 Å, the anions apart, and each hydrogen on an anion near its face. That potential, with D3's dispersion, laid the sheet on the film and set the stack's height. Then r²SCAN+rVV10 relaxed its atoms for up to about eight steps at Γ, and r²SCAN at one other k-point lined up the sheet and the film's middle by the potentials at their atoms. The insulator's edges are medians over 6 cells of the glass alone, which PET-MAD quenched and r²SCAN relaxed. They are from PBE0 with 1/ε∞ of exact exchange, in one snapshot of PET-MAD's zero-point and 300 K vibrations. The sheet is cut from the 2H crystal, as r²SCAN+rVV10 relaxes that. Its edges are the free sheet's in HSE06, each moved as spin–orbit coupling moves r²SCAN's. The code is our DFT code, but for the crystal, the spin–orbit shifts and the glass's ε∞, which are VASP's.", "check_against_measurements": {"summary": "This method failed its check, against 20 barriers for holes by photoemission on MoS₂ and WS₂ of one or more layers. A change of insulator was 1.31 eV off (root mean square), where 0.5 was allowed and predicting no change gives 1.28. The values were 1.0 eV off, and the worst, one each of TiO₂ and ZnO, 2.5 eV. Three changes of channel on silica were 0.95 eV off, against 0.57. Six conduction edges by internal photoemission were from 0.4 eV too low to 1.4 eV too high. These figures are from before hydrogen was tethered to the anions in the melt. The channel's gap, which the barrier for electrons subtracts, is unchecked, as are the density, the permittivity and the bonds.", "properties": {}}, "caveats": ["The barriers rest on the dipoles of the film's faces, which the potential and the assumed amount of hydrogen set, and the standard errors leave that out. The potential feels no long-range field, and nothing keeps a film unpolarised. So a stack's barriers are for the film's middle, between faces whose own can differ by 2 eV. An insulator that is grown on a sheet may meet it quite differently, and its screening of the sheet's gap isn't included.", "A stack has a gap if r²SCAN gives it over 0.3 eV at its one k-point. The others are averaged in, and the mean is unsound if they are the majority.", "By our own rule, a cell is partly crystallised if its cations' strongest Bragg peak is over half a perfect crystal's. Glassy ones have 0.15 to 0.4 of it, and some lie between.", "The hybrid's gaps of these glasses can miss those of real films by about 2 eV either way. Silica's is 9.9 eV against a measured 8.9 (Afanas'ev and Stesmans, 2000).", "The quick quench leaves defects in some films, such as molecules of water, or silicon with under four anions."], "against_photoemission": "This very pair wasn't compared. In the check's SiO₂ on monolayer WS₂, the barrier for holes is 0.97 eV above one group's measured value. In the check's SiO₂ on multilayer WS₂, the insulator's conduction edge over the channel's valence edge is 0.59 eV above one group's measured value, and the barrier for holes is 0.85 eV above one group's measured value. This design may miss by another amount.", "this_stack": {"electron_barrier_ev": 1.426, "hole_barrier_ev": 3.059, "r2scan_gap_at_one_k_point_ev": 2.231}, "mean_of_all_stacks": {"electron_barrier_ev": 0.692, "hole_barrier_ev": 3.798, "percent_with_a_gap": 100.0}, "partly_crystallised": false, "strongest_bragg_peak_of_the_cations": 0.172, "closest_pair_across_without_hydrogen": {"atoms": "S–Ti", "angstrom": 2.69}, "hydrogens_on_no_anion": 0, "oxygens_with_two_or_more_hydrogens": 1, "silicons_with_under_four_anions": 0, "quench_ps": 13.8, "structure_from_learned_potential": {"lattice_angstrom": [[10.97, 0.0, 0.0], [-5.485, 9.5, 0.0], [0.0, 0.0, 27.539]], "sites_fractional": [["W", 0.1399, 0.6489, 0.0624], ["S", 0.8082, 0.3155, 0.0057], ["S", 0.8054, 0.3151, 0.1193], ["W", 0.3064, 0.983, 0.0609], ["S", 0.9735, 0.6486, 0.0057], ["S", 0.9731, 0.649, 0.1187], ["W", 0.1399, 0.1484, 0.0622], ["S", 0.8057, 0.8151, 0.006], ["S", 0.8069, 0.8153, 0.1195], ["W", 0.3057, 0.4805, 0.063], ["S", 0.9728, 0.149, 0.0061], ["S", 0.9738, 0.1481, 0.1197], ["W", 0.473, 0.8159, 0.0623], ["S", 0.138, 0.4796, 0.0074], ["S", 0.1401, 0.4831, 0.1196], ["W", 0.4731, 0.3152, 0.062], ["S", 0.1385, 0.9817, 0.0049], ["S", 0.1406, 0.9818, 0.1184], ["W", 0.6404, 0.6484, 0.0629], ["S", 0.3063, 0.3162, 0.0055], ["S", 0.3063, 0.3139, 0.119], ["W", 0.8062, 0.9818, 0.0628], ["S", 0.4727, 0.6478, 0.0064], ["S", 0.4727, 0.6485, 0.1188], ["W", 0.64, 0.1484, 0.062], ["S", 0.3063, 0.814, 0.005], ["S", 0.3063, 0.8189, 0.1173], ["W", 0.806, 0.4815, 0.0623], ["S", 0.4743, 0.1493, 0.0047], ["S", 0.4723, 0.1479, 0.1183], ["W", 0.9729, 0.8156, 0.0622], ["S", 0.6401, 0.483, 0.0056], ["S", 0.6392, 0.4813, 0.1192], ["W", 0.9723, 0.3141, 0.0634], ["S", 0.6399, 0.9811, 0.0056], ["S", 0.6387, 0.9819, 0.1191], ["Ti", 0.2194, 0.518, 0.6552], ["Ti", 0.982, 0.1335, 0.2994], ["O", 0.6329, 0.7028, 0.3322], ["Si", 0.7276, 0.5228, 0.5513], ["O", 0.8233, 0.3861, 0.8271], ["O", 0.4867, 0.2573, 0.3716], ["O", 0.6709, 0.2531, 0.2981], ["Ti", 0.8816, 0.3121, 0.4395], ["O", 0.7497, 0.2637, 0.6404], ["Si", 0.831, 0.3183, 0.3168], ["O", 0.6216, 0.5688, 0.576], ["Si", 0.0797, 0.9289, 0.66], ["O", 0.6408, 0.6808, 0.66], ["Si", 0.6186, 0.065, 0.5041], ["O", 0.3212, 0.052, 0.8078], ["Si", 0.3281, 0.0684, 0.5949], ["O", 0.2461, 0.8689, 0.4101], ["O", 0.9138, 0.8685, 0.6466], ["O", 0.0053, 0.3062, 0.7977], ["O", 0.8188, 0.7612, 0.7341], ["O", 0.3097, 0.7014, 0.4673], ["O", 0.4646, 0.0482, 0.4954], ["O", 0.8561, 0.6225, 0.393], ["Si", 0.6443, 0.6238, 0.4558], ["Si", 0.3835, 0.1368, 0.4943], ["O", 0.9008, 0.212, 0.7083], ["O", 0.3945, 0.9999, 0.3104], ["O", 0.7375, 0.1467, 0.7843], ["O", 0.9128, 0.0393, 0.7765], ["O", 0.3551, 0.4394, 0.2261], ["O", 0.6146, 0.73, 0.2293], ["Si", 0.4254, 0.1445, 0.7644], ["O", 0.6655, 0.3572, 0.5632], ["O", 0.4943, 0.8303, 0.8871], ["O", 0.1964, 0.7188, 0.3292], ["Ti", 0.9275, 0.6088, 0.4512], ["O", 0.5282, 0.6279, 0.4903], ["O", 0.8564, 0.9505, 0.3318], ["Ti", 0.46, 0.7445, 0.5043], ["Si", 0.458, 0.3332, 0.4164], ["O", 0.1278, 0.7736, 0.2223], ["O", 0.5818, 0.9156, 0.2879], ["O", 0.3918, 0.8524, 0.6525], ["O", 0.7366, 0.5727, 0.4924], ["Si", 0.2136, 0.8833, 0.8085], ["Ti", 0.9836, 0.6153, 0.6293], ["O", 0.1949, 0.3499, 0.6755], ["Si", 0.6407, 0.2224, 0.5958], ["O", 0.8985, 0.2366, 0.2884], ["Ti", 0.4266, 0.6295, 0.226], ["O", 0.2613, 0.5831, 0.9181], ["O", 0.444, 0.4948, 0.7369], ["O", 0.9525, 0.7626, 0.3192], ["O", 0.4188, 0.7702, 0.5649], ["O", 0.3873, 0.5639, 0.6232], ["O", 0.6632, 0.1186, 0.5598], ["Ti", 0.2558, 0.7063, 0.4057], ["O", 0.3815, 0.6487, 0.2903], ["O", 0.2057, 0.0605, 0.6309], ["O", 0.032, 0.9232, 0.402], ["O", 0.0485, 0.7794, 0.4759], ["O", 0.2414, 0.8156, 0.7599], ["O", 0.0515, 0.8543, 0.8088], ["O", 0.4372, 0.7856, 0.3713], ["O", 0.1767, 0.6363, 0.6084], ["O", 0.5146, 0.8192, 0.7456], ["Ti", 0.8659, 0.8126, 0.371], ["Ti", 0.3542, 0.3464, 0.6969], ["O", 0.3533, 0.611, 0.8174], ["O", 0.49, 0.2846, 0.4681], ["O", 0.7335, 0.1648, 0.4655], ["Si", 0.89, 0.1697, 0.7657], ["O", 0.1524, 0.2097, 0.2678], ["Ti", 0.0005, 0.6394, 0.3423], ["Ti", 0.4412, 0.5963, 0.3452], ["Ti", 0.3917, 0.8665, 0.7181], ["O", 0.972, 0.3236, 0.8923], ["Ti", 0.4895, 0.1887, 0.3118], ["Si", 0.3172, 0.7941, 0.6005], ["O", 0.468, 0.0534, 0.7291], ["O", 0.7483, 0.7658, 0.4276], ["O", 0.7912, 0.3662, 0.7304], ["O", 0.0993, 0.7926, 0.6532], ["Ti", 0.393, 0.8334, 0.314], ["Ti", 0.6969, 0.8496, 0.2834], ["O", 0.8367, 0.3053, 0.3754], ["O", 0.242, 0.8173, 0.8564], ["O", 0.606, 0.915, 0.4934], ["O", 0.0615, 0.2162, 0.3563], ["Si", 0.3182, 0.3262, 0.27], ["O", 0.2781, 0.5303, 0.3882], ["Ti", 0.1695, 0.3386, 0.4016], ["O", 0.2811, 0.9089, 0.5778], ["O", 0.5547, 0.5048, 0.4136], ["O", 0.2752, 0.6173, 0.711], ["Si", 0.7984, 0.725, 0.676], ["O", 0.886, 0.4453, 0.4797], ["O", 0.343, 0.1634, 0.5482], ["Ti", 0.3191, 0.7017, 0.867], ["O", 0.3699, 0.4176, 0.3212], ["Ti", 0.9648, 0.9079, 0.7639], ["O", 0.9176, 0.4855, 0.3041], ["O", 0.0899, 0.5557, 0.8396], ["O", 0.9978, 0.4605, 0.6626], ["O", 0.8897, 0.6013, 0.5721], ["O", 0.8625, 0.9885, 0.2456], ["O", 0.0567, 0.5872, 0.4073], ["O", 0.8346, 0.6001, 0.6651], ["O", 0.2958, 0.2917, 0.4196], ["Si", 0.8578, 0.3227, 0.6852], ["Ti", 0.4088, 0.6317, 0.7563], ["Si", 0.1416, 0.9092, 0.4382], ["O", 0.4109, 0.249, 0.2666], ["O", 0.4835, 0.1424, 0.6191], ["O", 0.48, 0.3986, 0.6477], ["Si", 0.5312, 0.554, 0.6246], ["O", 0.3329, 0.7127, 0.2032], ["Si", 0.9699, 0.3887, 0.8393], ["O", 0.2355, 0.0533, 0.4667], ["O", 0.3477, 0.2087, 0.733], ["O", 0.5699, 0.2651, 0.7894], ["O", 0.0448, 0.3121, 0.4487], ["Si", 0.7251, 0.2902, 0.7821], ["O", 0.093, 0.9763, 0.7165], ["H", 0.0342, 0.7115, 0.2105], ["H", 0.1152, 0.8054, 0.2537], ["H", 0.8507, 0.0134, 0.2132], ["H", 0.2505, 0.7227, 0.2103], ["H", 0.5561, 0.9143, 0.8693], ["H", 0.1763, 0.4926, 0.9152], ["H", 0.9138, 0.3279, 0.9179], ["H", 0.0528, 0.6184, 0.8354]]}, "structure_after_r2scan": {"lattice_angstrom": [[10.97, 0.0, 0.0], [-5.485, 9.5, 0.0], [0.0, 0.0, 27.539]], "sites_fractional": [["W", 0.0941, 0.6335, 0.0693], ["S", 0.7609, 0.3001, 0.013], ["S", 0.7597, 0.3001, 0.127], ["W", 0.2604, 0.9674, 0.0691], ["S", 0.9269, 0.6331, 0.0125], ["S", 0.9274, 0.6338, 0.1262], ["W", 0.094, 0.1333, 0.0694], ["S", 0.7601, 0.7999, 0.0125], ["S", 0.7629, 0.801, 0.1265], ["W", 0.2593, 0.4654, 0.07], ["S", 0.9267, 0.1338, 0.0129], ["S", 0.9272, 0.1327, 0.1268], ["W", 0.4274, 0.8017, 0.0694], ["S", 0.0925, 0.4648, 0.0134], ["S", 0.0938, 0.4676, 0.1272], ["W", 0.4273, 0.3005, 0.0698], ["S", 0.0939, 0.9674, 0.0121], ["S", 0.0944, 0.9671, 0.1264], ["W", 0.5954, 0.6338, 0.0702], ["S", 0.2606, 0.3006, 0.0126], ["S", 0.2595, 0.2983, 0.1266], ["W", 0.76, 0.9664, 0.0697], ["S", 0.4277, 0.6331, 0.0135], ["S", 0.4267, 0.6344, 0.1263], ["W", 0.5938, 0.1333, 0.0698], ["S", 0.2607, 0.8004, 0.012], ["S", 0.2602, 0.8013, 0.1255], ["W", 0.7601, 0.4667, 0.0698], ["S", 0.4281, 0.1345, 0.0125], ["S", 0.4266, 0.1331, 0.1267], ["W", 0.9279, 0.8009, 0.0692], ["S", 0.594, 0.4674, 0.0128], ["S", 0.594, 0.4664, 0.1271], ["W", 0.9267, 0.3001, 0.0704], ["S", 0.5942, 0.9674, 0.0125], ["S", 0.5938, 0.967, 0.1269], ["Ti", 0.2312, 0.5216, 0.6553], ["Ti", 0.9987, 0.1412, 0.2969], ["O", 0.657, 0.7115, 0.3303], ["Si", 0.7408, 0.5284, 0.5492], ["O", 0.8276, 0.3843, 0.8256], ["O", 0.4917, 0.2496, 0.3681], ["O", 0.6843, 0.2583, 0.2942], ["Ti", 0.8943, 0.3084, 0.435], ["O", 0.7635, 0.2711, 0.6381], ["Si", 0.8452, 0.324, 0.3125], ["O", 0.6355, 0.5758, 0.5743], ["Si", 0.0963, 0.9319, 0.6582], ["O", 0.658, 0.6895, 0.6584], ["Si", 0.6374, 0.0662, 0.5025], ["O", 0.3275, 0.0535, 0.8042], ["Si", 0.3428, 0.0681, 0.5919], ["O", 0.2562, 0.876, 0.4013], ["O", 0.931, 0.8729, 0.6446], ["O", 0.0149, 0.3132, 0.7951], ["O", 0.8348, 0.7688, 0.7324], ["O", 0.3402, 0.7271, 0.4596], ["O", 0.4822, 0.0467, 0.4934], ["O", 0.873, 0.6286, 0.3878], ["Si", 0.6579, 0.6217, 0.4531], ["Si", 0.4007, 0.1354, 0.4911], ["O", 0.9116, 0.2145, 0.7058], ["O", 0.4066, 0.0007, 0.3013], ["O", 0.7476, 0.1476, 0.7815], ["O", 0.9295, 0.047, 0.7747], ["O", 0.3733, 0.4533, 0.2254], ["O", 0.621, 0.7301, 0.2267], ["Si", 0.4326, 0.1454, 0.761], ["O", 0.6762, 0.3622, 0.561], ["O", 0.4935, 0.8186, 0.8927], ["O", 0.2127, 0.7211, 0.3223], ["Ti", 0.9511, 0.6105, 0.4436], ["O", 0.5356, 0.6235, 0.4849], ["O", 0.8749, 0.9603, 0.3296], ["Ti", 0.4754, 0.7468, 0.5001], ["Si", 0.4713, 0.3313, 0.4132], ["O", 0.1137, 0.7809, 0.2255], ["O", 0.6053, 0.923, 0.2854], ["O", 0.406, 0.8479, 0.6497], ["O", 0.749, 0.5748, 0.4908], ["Si", 0.2234, 0.8842, 0.8064], ["Ti", 0.9965, 0.618, 0.6281], ["O", 0.2082, 0.3541, 0.6752], ["Si", 0.6554, 0.2286, 0.5932], ["O", 0.9136, 0.243, 0.284], ["Ti", 0.4381, 0.6421, 0.2239], ["O", 0.2444, 0.5785, 0.9211], ["O", 0.4598, 0.5061, 0.7377], ["O", 0.9712, 0.7741, 0.3161], ["O", 0.4216, 0.759, 0.5606], ["O", 0.4024, 0.5697, 0.6249], ["O", 0.6848, 0.1296, 0.557], ["Ti", 0.2843, 0.723, 0.397], ["O", 0.399, 0.6409, 0.2888], ["O", 0.2206, 0.0609, 0.6279], ["O", 0.0431, 0.9309, 0.4], ["O", 0.0651, 0.7806, 0.4706], ["O", 0.2487, 0.8156, 0.7576], ["O", 0.0609, 0.8541, 0.8077], ["O", 0.4526, 0.7909, 0.3619], ["O", 0.1869, 0.6356, 0.6072], ["O", 0.5187, 0.8202, 0.7462], ["Ti", 0.8783, 0.8168, 0.3683], ["Ti", 0.372, 0.3601, 0.6964], ["O", 0.3543, 0.6096, 0.8193], ["O", 0.5068, 0.2823, 0.4644], ["O", 0.7478, 0.1595, 0.4615], ["Si", 0.9019, 0.174, 0.7635], ["O", 0.1702, 0.2194, 0.2656], ["Ti", 0.0186, 0.6476, 0.3372], ["Ti", 0.463, 0.6052, 0.3444], ["Ti", 0.3981, 0.8649, 0.7155], ["O", 0.9805, 0.3262, 0.8898], ["Ti", 0.5013, 0.1898, 0.3073], ["Si", 0.3292, 0.7911, 0.5978], ["O", 0.4723, 0.0531, 0.7252], ["O", 0.7611, 0.765, 0.4252], ["O", 0.801, 0.3681, 0.7287], ["O", 0.1158, 0.7952, 0.6525], ["Ti", 0.4004, 0.8323, 0.2989], ["Ti", 0.7169, 0.8562, 0.2813], ["O", 0.8519, 0.3091, 0.371], ["O", 0.2578, 0.8225, 0.8541], ["O", 0.6293, 0.9164, 0.4964], ["O", 0.0773, 0.2284, 0.3536], ["Si", 0.3359, 0.337, 0.2689], ["O", 0.298, 0.5401, 0.3862], ["Ti", 0.1885, 0.3485, 0.3991], ["O", 0.2957, 0.9082, 0.5754], ["O", 0.5742, 0.5024, 0.4102], ["O", 0.2816, 0.6197, 0.7116], ["Si", 0.8148, 0.7313, 0.6745], ["O", 0.8935, 0.4426, 0.4725], ["O", 0.3582, 0.1619, 0.5448], ["Ti", 0.319, 0.6974, 0.87], ["O", 0.3863, 0.4216, 0.3211], ["Ti", 0.9806, 0.914, 0.7623], ["O", 0.9304, 0.4917, 0.2999], ["O", 0.0928, 0.5599, 0.8381], ["O", 0.0106, 0.4651, 0.6623], ["O", 0.9023, 0.6045, 0.5708], ["O", 0.8823, 0.9933, 0.2429], ["O", 0.0778, 0.5957, 0.4006], ["O", 0.8489, 0.6049, 0.6642], ["O", 0.3113, 0.2973, 0.4184], ["Si", 0.8694, 0.3265, 0.6835], ["Ti", 0.4125, 0.6338, 0.7582], ["Si", 0.1553, 0.9128, 0.4334], ["O", 0.4285, 0.2593, 0.2633], ["O", 0.4981, 0.1433, 0.6162], ["O", 0.4993, 0.4075, 0.6476], ["Si", 0.5475, 0.5615, 0.6237], ["O", 0.3623, 0.7748, 0.226], ["Si", 0.9766, 0.392, 0.8371], ["O", 0.2533, 0.0533, 0.4633], ["O", 0.3597, 0.2164, 0.7304], ["O", 0.5772, 0.2634, 0.7866], ["O", 0.0638, 0.3228, 0.4462], ["Si", 0.7328, 0.2895, 0.7799], ["O", 0.1092, 0.9798, 0.7149], ["H", 0.0241, 0.6985, 0.2184], ["H", 0.0945, 0.8222, 0.2538], ["H", 0.871, 0.0256, 0.2114], ["H", 0.2685, 0.7626, 0.2197], ["H", 0.5532, 0.9135, 0.8817], ["H", 0.1601, 0.4874, 0.9175], ["H", 0.9123, 0.3154, 0.9139], ["H", 0.0527, 0.6205, 0.8361]]}, "definitions": "The barrier for holes is the channel's valence edge less the insulator's, and that for electrons is the insulator's conduction edge less the channel's. By our own rule, the glass's valence edge passes over one filled level for every 20 anions, which in oxides usually puts it 0.2 to 0.7 eV under the highest, and with nitrogen can put it further. Its conduction edge passes over up to as many empty levels that are spread over fewer than ten atoms.", "run_times": ["r²SCAN and HSE06 on the channel in our DFT code, 2 runs (3 to 12 atoms): 22 to 28 s each on 16 vCPUs (AMD EPYC, Intel Xeon).", "melt, quench and vibrations of the glass with PET-MAD, 6 runs (108 atoms): 1,523 to 1,794 s each on 4 vCPUs (AMD EPYC).", "r²SCAN relaxation of the glass in our DFT code, 6 runs (108 atoms): 120 to 545 s each on 16 vCPUs (AMD EPYC, Intel Xeon).", "levels of the glass in our DFT code, once with HSE06 and twice with dielectric-dependent PBE0, 6 runs (108 atoms): 301 to 599 s each on 16 vCPUs (AMD EPYC, Intel Xeon).", "melt and quench of the film with PET-MAD, 16 runs (132 atoms): 2,053 to 3,005 s each on 4 vCPUs (AMD EPYC).", "relaxation of the sheet on the film with PET-MAD and D3, 16 runs (168 atoms): 246 to 609 s each on 4 vCPUs (AMD EPYC, Intel Xeon).", "r²SCAN+rVV10 relaxation of the stack in our DFT code, 16 runs (168 atoms): 70 to 184 s each on 16 vCPUs (AMD EPYC, Intel Xeon)."]}